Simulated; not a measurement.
{"material": "amorphous SiO₂/largely crystalline HfO₂ with an oxide layer of 75% P and 25% Zr", "family": "dipole layers between amorphous silica and largely crystalline hafnia", "design": {"dopant": "Zr", "codopant": "P", "share": 75}, "added_cations_1e14_per_cm2": {"P": 5.44, "Zr": 1.81}, "method": "Learned potentials made this structure. NEP89 quenched the two films, and PET-MAD relaxed them, and then, with every mass set to 25 u, melted the middle of the stack at 5000 K, held it at 3200 K for 4.5 ps, cooled it to 1400 K in 9 ps and then to 100 K, and relaxed it. r²SCAN at 500 eV (PAW, Γ point, dipole correction) then relaxed it for up to 12 steps, towards 0.12 eV/Å. Atoms tagged 0 stayed where the potentials put them, and those tagged 2 moved as one body. The undoped stacks' and crystalline oxides' values were calculated beforehand in the DFT code, with the same PAW files. A threshold shift is the vacuum step of a blank, which is the same stack with a layer of HfO₂, less this stack's. In trials with P alone, no chain of bonds joined the silica to the hafnia in 3 of 16 cells. The shift of such a cell is that of two separate faces with the oxide between them, and not of a bonded gate stack.", "check_against_measurements": "This method missed its check: for six elements, differences between mean shifts were 0.32 V off, where 0.25 was allowed and predicting no change gives 0.44. That supports a large change's direction, and not its size. The other quantities are unchecked. No measured shift was compared for P. No measured shift was compared for Zr.", "limits": "There is no silicon channel, gate metal or fixed charge, and the layer was put at the interface by hand. The potentials have no explicit long-range electrostatics. PET-MAD's energies favour large dipoles more than r²SCAN's do, so it probably exaggerates differences between layers. The slab's free faces can set its gap. The melt's height is fixed by an assumed volume for each oxide, which the added thickness mostly repeats.", "note": "This is one small glass. Its step scatters from glass to glass by 0.6 to 1.2 V, depending on the layer, so only the mean of many is a prediction. A state's shares are as the DFT code divides it among the atoms, and another division would give other shares.", "zero_of_the_shifts": "The blank only adds HfO₂ to HfO₂, which should shift nothing, yet its vacuum step lies 0.26 ± 0.05 V from that of the stack with no layer, for an unknown cause. So the zero of these shifts is unsure by about that much, and those from the blank were mostly more negative than the measured ones.", "threshold_shift_of_all_cells_V": {"mean": -0.471, "standard_error": 0.108, "cells": 128, "mean_from_the_stack_with_no_layer": -0.206}, "r2SCAN": {"vacuum_step_hafnia_less_silica_eV": -1.45, "slab_gap_eV": 3.969, "highest_filled_state_shares": {"O": 0.96, "Si": 0.01, "Hf": 0.01, "Zr": 0.0, "P": 0.02}, "lowest_empty_state_shares": {"O": 0.42, "Si": 0.0, "Hf": 0.56, "Zr": 0.01, "P": 0.0}, "threshold_shift_V": -0.473, "largest_force_left_eV_per_angstrom": 0.119, "dopants": {"P": {"effective_coordination_number": 3.97, "oxygen_bond_angstrom": 1.539, "share_of_its_oxygens_on_Si": 0.25, "share_of_its_oxygens_on_Hf": 0.58}, "Zr": {"effective_coordination_number": 5.31, "oxygen_bond_angstrom": 2.11, "share_of_its_oxygens_on_Si": 0.31, "share_of_its_oxygens_on_Hf": 0.46}}, "Si_O_Si_bridges": 42, "oxygens_on_one_Si": 12, "O_O_bonds": 0}, "structure_from_the_learned_potentials": {"cell_angstrom": [10.5, 10.5, 30.0], "elements": "O O O O O Si O Si O O O O Si O Si O Si O Si O O O O Si O Si Si Si O Si O O O Si O Si Si O Si Si O O Si O O Si O Si O O O O O O O Si Si O O O O Si O O O O O O Si O O Si O O O O Hf O Hf Hf Hf Hf O O O O O O O Hf O O O O O O Hf O Hf Hf O O O O O O Hf O O O O Hf O Hf O O O Hf O Hf O O O O Hf O O O O O Hf Hf Hf O O Hf Hf O O Hf O Hf Hf Hf O O O O Zr O O O O P P P O O O O O P O O P O O O Zr O P", "tags": "111010001010100110011111111010010001111111010010001100111010000001000010112111222221212221211121221211112122112121212222221122122212111112112112111111111111111111111111111", "positions_angstrom": [[1.467, 5.432, 10.499], [2.334, 7.589, 9.658], [5.495, 7.322, 11.243], [7.817, 4.798, 7.973], [0.17, 4.067, 12.15], [1.522, 1.25, 6.222], [5.402, 3.393, 7.716], [4.64, 0.647, 6.354], [7.242, 1.664, 16.031], [2.52, 8.545, 5.402], [4.29, 4.137, 9.818], [1.077, 5.396, 6.703], [4.711, 0.041, 9.367], [9.558, 6.74, 7.934], [8.636, 4.002, 6.817], [9.266, 1.175, 9.24], [1.55, 7.024, 10.937], [3.071, 0.876, 6.108], [10.462, 2.067, 8.576], [5.441, 0.199, 12.719], [2.977, 10.002, 18.719], [7.353, 6.883, 9.312], [4.483, 1.402, 10.237], [9.125, 4.22, 11.674], [8.762, 2.684, 11.327], [9.381, 8.831, 11.67], [8.228, 1.546, 14.771], [1.106, 8.886, 6.12], [5.555, 5.054, 13.044], [4.436, 5.568, 5.721], [0.708, 10.421, 5.66], [0.688, 2.927, 9.781], [4.964, 9.688, 5.72], [10.241, 6.297, 6.515], [1.336, 2.779, 5.617], [5.357, 9.803, 14.161], [6.611, 7.992, 10.282], [7.942, 8.628, 10.977], [4.167, 2.854, 10.844], [8.762, 1.167, 10.784], [2.557, 7.202, 12.16], [9.096, 5.126, 10.297], [2.011, 4.146, 6.249], [9.609, 10.477, 11.479], [1.316, 8.785, 7.746], [4.153, 4.334, 8.201], [2.689, 3.139, 11.469], [5.995, 3.208, 6.192], [0.04, 7.7, 5.737], [4.352, 5.691, 7.342], [0.109, 7.863, 11.129], [9.169, 2.841, 14.825], [7.597, 3.036, 6.086], [9.241, 5.176, 5.848], [3.16, 10.049, 9.458], [1.296, 3.887, 10.969], [8.512, 9.14, 14.586], [9.753, 3.099, 7.558], [6.873, 9.496, 14.628], [5.626, 4.54, 5.327], [3.855, 8.33, 7.641], [4.02, 8.399, 6.012], [4.667, 7.1, 5.275], [5.421, 1.825, 5.588], [1.115, 1.322, 7.768], [5.793, 9.357, 9.676], [2.792, 3.655, 7.602], [5.012, 0.698, 7.938], [2.661, 8.774, 8.664], [3.067, 4.83, 5.207], [5.411, 2.667, 12.006], [8.626, 5.834, 8.903], [4.774, 2.563, 16.41], [6.2, 3.007, 20.498], [2.269, 2.043, 24.791], [2.027, 6.024, 21.192], [3.867, 9.706, 20.548], [5.614, 0.194, 21.027], [7.519, 8.441, 24.364], [2.267, 5.854, 23.269], [0.518, 8.442, 24.367], [0.519, 3.19, 24.366], [7.519, 6.968, 22.976], [9.117, 8.503, 20.869], [0.518, 9.692, 22.782], [8.732, 2.606, 17.896], [0.519, 1.719, 22.977], [5.77, 7.296, 24.79], [0.519, 4.442, 22.784], [3.954, 5.879, 20.334], [9.266, 9.735, 24.738], [6.8, 8.34, 19.51], [7.496, 5.878, 19.266], [5.196, 0.321, 17.326], [9.268, 2.043, 24.79], [1.089, 8.572, 17.768], [4.019, 8.44, 24.368], [7.518, 1.718, 22.976], [7.526, 4.466, 20.701], [5.768, 5.854, 23.268], [6.66, 3.937, 17.54], [2.821, 0.896, 21.099], [5.737, 5.601, 21.196], [7.74, 0.616, 19.025], [2.268, 7.294, 24.793], [0.472, 6.054, 19.17], [5.767, 0.605, 23.266], [9.268, 7.294, 24.792], [9.157, 0.679, 21.13], [4.08, 7.793, 20.207], [4.016, 4.44, 22.785], [0.159, 7.4, 20.726], [7.518, 9.691, 22.781], [8.438, 3.863, 16.371], [4.016, 9.69, 22.783], [6.602, 7.107, 17.366], [2.266, 9.736, 24.741], [2.268, 0.605, 23.267], [0.519, 6.969, 22.978], [9.268, 0.606, 23.265], [5.768, 2.045, 24.791], [5.768, 4.486, 24.743], [9.45, 5.746, 21.224], [9.331, 3.379, 20.441], [7.518, 3.19, 24.367], [4.019, 1.718, 22.978], [0.943, 3.007, 18.85], [4.018, 6.967, 22.98], [7.516, 4.441, 22.784], [2.265, 4.485, 24.744], [9.639, 1.645, 19.362], [9.269, 5.855, 23.268], [7.674, 9.852, 20.64], [9.53, 5.384, 16.679], [4.352, 2.164, 18.913], [2.796, 3.101, 17.944], [4.197, 2.475, 20.828], [9.268, 4.484, 24.74], [2.859, 3.845, 20.244], [5.545, 5.486, 16.972], [5.769, 9.736, 24.74], [0.643, 4.456, 20.345], [10.34, 7.15, 16.891], [4.018, 3.19, 24.368], [2.776, 1.313, 16.794], [4.503, 8.508, 13.875], [9.064, 0.188, 14.666], [9.169, 8.563, 13.227], [6.486, 1.888, 17.927], [4.408, 0.367, 15.016], [2.902, 5.371, 14.006], [0.519, 0.251, 18.807], [4.255, 5.162, 18.468], [2.671, 5.602, 15.476], [6.901, 5.457, 13.66], [1.506, 9.584, 18.813], [1.513, 6.547, 15.819], [8.105, 4.818, 12.813], [9.172, 8.243, 15.731], [8.903, 7.7, 18.318], [7.232, 1.776, 13.421], [7.484, 7.287, 18.644], [6.951, 4.84, 15.118], [6.945, 6.943, 13.731], [4.255, 1.108, 16.39], [1.504, 8.893, 20.231], [2.477, 4.33, 16.377], [4.047, 6.24, 15.923], [4.38, 6.817, 12.856], [7.11, 0.933, 11.059], [6.281, 1.412, 12.29]]}, "structure_after_r2SCAN": {"cell_angstrom": [10.5, 10.5, 30.0], "elements": "O O O O O Si O Si O O O O Si O Si O Si O Si O O O O Si O Si Si Si O Si O O O Si O Si Si O Si Si O O Si O O Si O Si O O O O O O O Si Si O O O O Si O O O O O O Si O O Si O O O O Hf O Hf Hf Hf Hf O O O O O O O Hf O O O O O O Hf O Hf Hf O O O O O O Hf O O O O Hf O Hf O O O Hf O Hf O O O O Hf O O O O O Hf Hf Hf O O Hf Hf O O Hf O Hf Hf Hf O O O O Zr O O O O P P P O O O O O P O O P O O O Zr O P", "tags": "111010001010100110011111111010010001111111010010001100111010000001000010112111222221212221211121221211112122112121212222221122122212111112112112111111111111111111111111111", "positions_angstrom": [[1.646, 5.43, 10.548], [2.407, 7.574, 9.65], [5.678, 7.416, 11.341], [7.817, 4.798, 7.973], [0.29, 4.098, 12.131], [1.522, 1.25, 6.222], [5.402, 3.393, 7.716], [4.64, 0.647, 6.354], [7.79, 1.902, 16.068], [2.52, 8.545, 5.402], [4.329, 4.115, 9.814], [1.077, 5.396, 6.703], [4.748, 0.028, 9.368], [9.558, 6.74, 7.934], [8.636, 4.002, 6.817], [9.275, 1.188, 9.241], [1.727, 7.025, 10.988], [3.071, 0.876, 6.108], [10.462, 2.067, 8.576], [5.648, 0.25, 12.785], [3.64, 10.059, 18.616], [7.368, 6.868, 9.329], [4.57, 1.372, 10.268], [9.257, 4.256, 11.648], [8.88, 2.712, 11.354], [9.534, 8.861, 11.613], [8.533, 1.772, 14.657], [1.106, 8.886, 6.12], [5.753, 5.069, 13.088], [4.436, 5.568, 5.721], [0.708, 10.421, 5.66], [0.727, 2.946, 9.762], [4.964, 9.688, 5.72], [10.241, 6.297, 6.515], [1.336, 2.779, 5.617], [5.639, 9.898, 14.248], [6.723, 8.043, 10.285], [8.126, 8.674, 10.844], [4.239, 2.83, 10.841], [8.87, 1.194, 10.81], [2.792, 7.251, 12.159], [9.192, 5.128, 10.256], [2.011, 4.146, 6.249], [9.765, 10.508, 11.448], [1.316, 8.785, 7.746], [4.153, 4.334, 8.201], [2.753, 3.074, 11.454], [5.995, 3.208, 6.192], [0.04, 7.7, 5.737], [4.352, 5.691, 7.342], [0.279, 7.868, 11.178], [9.5, 3.046, 14.608], [7.597, 3.036, 6.086], [9.241, 5.176, 5.848], [3.19, 10.047, 9.453], [1.398, 3.879, 10.949], [8.801, 9.337, 14.518], [9.753, 3.099, 7.558], [7.161, 9.592, 14.704], [5.626, 4.54, 5.327], [3.855, 8.33, 7.641], [4.02, 8.399, 6.012], [4.667, 7.1, 5.275], [5.421, 1.825, 5.588], [1.115, 1.322, 7.768], [5.864, 9.376, 9.676], [2.792, 3.655, 7.602], [5.012, 0.698, 7.938], [2.661, 8.774, 8.664], [3.067, 4.83, 5.207], [5.492, 2.695, 11.997], [8.626, 5.834, 8.903], [5.306, 2.84, 16.418], [6.94, 3.132, 20.375], [2.979, 2.16, 24.742], [2.728, 6.164, 21.153], [4.591, 9.866, 20.441], [6.325, 0.366, 20.978], [8.228, 8.557, 24.314], [2.977, 5.971, 23.219], [1.228, 8.558, 24.317], [1.228, 3.307, 24.317], [8.229, 7.084, 22.926], [9.797, 8.63, 20.704], [1.228, 9.809, 22.732], [9.505, 2.814, 17.785], [1.229, 1.836, 22.927], [6.479, 7.412, 24.741], [1.229, 4.559, 22.734], [4.613, 6.016, 20.265], [9.976, 9.851, 24.688], [7.373, 8.554, 19.458], [8.181, 6.115, 19.3], [5.815, 0.589, 17.338], [9.977, 2.16, 24.74], [1.617, 8.724, 17.758], [4.729, 8.557, 24.318], [8.227, 1.834, 22.926], [8.22, 4.636, 20.643], [6.477, 5.971, 23.219], [7.321, 4.138, 17.591], [3.541, 1.018, 21.041], [6.387, 5.703, 21.132], [8.43, 0.825, 18.977], [2.978, 7.41, 24.743], [1.112, 6.207, 19.179], [6.477, 0.722, 23.216], [9.978, 7.41, 24.742], [9.87, 0.819, 21.07], [4.717, 7.923, 20.178], [4.726, 4.557, 22.736], [0.872, 7.562, 20.704], [8.228, 9.808, 22.731], [9.011, 4.014, 16.298], [4.726, 9.807, 22.733], [7.041, 7.159, 17.41], [2.976, 9.852, 24.691], [2.977, 0.722, 23.217], [1.228, 7.085, 22.928], [9.978, 0.722, 23.216], [6.478, 2.161, 24.741], [6.477, 4.603, 24.693], [10.138, 5.888, 21.2], [9.976, 3.528, 20.404], [8.228, 3.306, 24.317], [4.728, 1.835, 22.928], [1.594, 3.175, 18.906], [4.728, 7.083, 22.93], [8.226, 4.558, 22.734], [2.975, 4.602, 24.694], [10.338, 1.836, 19.291], [9.978, 5.971, 23.218], [8.387, 10.021, 20.574], [9.986, 5.654, 16.504], [5.027, 2.337, 18.927], [3.441, 3.357, 18.02], [4.922, 2.633, 20.833], [9.977, 4.6, 24.69], [3.536, 3.967, 20.264], [6.08, 5.535, 16.847], [6.478, 9.852, 24.69], [1.287, 4.614, 20.366], [10.804, 7.419, 16.756], [4.728, 3.306, 24.318], [3.365, 1.555, 16.926], [4.73, 8.633, 13.996], [9.299, 0.394, 14.393], [9.235, 8.603, 13.156], [7.105, 2.097, 18.02], [4.843, 0.571, 15.112], [3.17, 5.443, 14.008], [1.228, 0.439, 18.769], [4.787, 5.214, 18.382], [3.093, 5.712, 15.486], [7.095, 5.511, 13.657], [2.151, 9.725, 18.764], [2.034, 6.754, 15.844], [8.277, 4.948, 12.756], [9.663, 8.564, 15.625], [9.371, 7.926, 18.136], [7.326, 1.965, 13.468], [8.012, 7.462, 18.599], [7.308, 4.891, 15.103], [7.052, 6.994, 13.79], [4.817, 1.366, 16.456], [2.176, 9.064, 20.192], [2.886, 4.486, 16.416], [4.538, 6.273, 15.801], [4.606, 6.909, 12.975], [7.236, 0.975, 11.118], [6.417, 1.496, 12.335]]}, "run_times": ["melt and quench of 2 cells with the learned potential PET-MAD, 64 runs (171 atoms): 2,041 to 5,690 s each on 4 vCPUs (AMD EPYC, Intel Xeon).", "r²SCAN relaxation, 128 runs (171 atoms): 149 to 889 s each on 16 vCPUs (AMD EPYC, Intel Xeon).", "HSE06 single point, 4 runs (171 atoms): 454 to 640 s each on 16 vCPUs (AMD EPYC, Intel Xeon)."]}